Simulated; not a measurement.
{"fragment": "Al(CH3)2Cl", "formula": "AlC2H6Cl", "covered_by": "dmbd*, 3 in the cell, or 1.9 a nm²", "abbreviations": {"dmbd": "2,3-dimethylbutadiene, C6H10"}, "face": "RuAl(100)", "about": "Part of a network of reactions for the thermal atomic layer deposition of RuAl on itself. The slab was cut from the crystal at rev-vdW-DF2's lattice (a = 2.993 Å), and is 8.8 Å thick, with its lowest 57% of atoms held and Al outermost. In rev-vdW-DF2 it had the lowest surface energy of 8 endings of 5 low-index faces that aren't polar, each in its smallest cell, at chemical potentials midway between those of the film's equilibria with its two neighbouring solids. In rev-vdW-DF2's tests of this slab with Cl, CO and an adatom, a finer k-mesh than the energies' moved an energy of adsorption by up to 0.02 eV (0.9%), a wider cell (where the site was the same) by 0.02 eV (0.9%), and more held layers by 0.02 eV (1.2%), where the percentages are of those energies' mean size.", "method": "Plane-wave PAW DFT in our DFT code. rev-vdW-DF2 made the structures and vibrations, from starts that learned potentials proposed, and r²SCAN+rVV10, optB88-vdW and RPBE are single points on those structures. optB88-vdW is close kin to rev-vdW-DF2, so their agreement shows little. RPBE has no dispersion, so it binds large fragments too weakly, to the slab and to each other. A star marks what is adsorbed. Energies are electronic, with no zero-point energy unless they say so. PET-MAD ran with D3 dispersion. The slab is Al72Ru54, with its lowest 72 atoms held, in a cell of 1.61 nm² by 27.5 Å, with a dipole correction. Its k-mesh is 2×2 shifted for structures and 3×3 for energies, which are extrapolated from a Gaussian smearing of 0.2 eV. Each energy had a search for lower electronic states. rev-vdW-DF2's also tested for a magnet, and the other methods have spin only where it found one. In a bond or a structure the slab's atoms are marked (s) and the layer's (l), and z is from the slab's highest atom under the layer alone. Atoms count as bonded within 1.22 times the sum of their covalent radii plus 0.1 Å, and hollows of different stacking aren't told apart. Wavenumbers are with the slab held still, so by the reduced mass the stretch of a bond to one of its atoms is too low, by up to about half where that atom is much the lighter. The layer is held still too, so the stretch of a heavy atom's bond to one of its light atoms can be several times too low. The layer's copies are spectators, and whatever the equation names is added to them. Every structure has that same count, which stay whole on the slab but are arranged anew, and its energy is taken against the layer alone, as its own search arranged it, which needn't be the lowest way. What is added can squeeze the spectators into the rest of a small cell, which can cost more than on a wide face at this coverage. Only a metal atom that is added, bare or in a complex, may bond to spectators, and not if one of its ligands is their like. Any other bond to one counts as another species, and so as another step. Whether such a layer would form, or last at a process's temperature, isn't tested here.", "the_layer_alone_in_rev-vdW-DF2": {"copies_by_their_bonds": {"C to 1 Al (×3)": 2, "C to 1 Al (×2)": 1}}, "known_errors": ["Against 9 binding energies of H, O and small molecules on Ru, Rh and Ir, derived from measurements, the mean absolute error was 0.33 eV (29% of the mean size) in rev-vdW-DF2, 0.49 (43%) in r²SCAN+rVV10, 0.33 (29%) in optB88-vdW and 0.29 (25%) in RPBE. In rev-vdW-DF2, all of them were too strong. RPBE's error is mostly that of NH₃ and two alkanes, which it binds too weakly or not at all. In rev-vdW-DF2, 7 differences between them of over 0.2 eV (0.61 on average) were 25% off, and 100% had the right sign. So rev-vdW-DF2 missed our pass mark (0.2 eV and 25%, with differences under 50% off and 85% right in sign). Trends between faces are barely tested. No measured case had a halogen, a precursor or a large ligand, or was on Mo or a compound.", "In all 26 whole reactions that were checked against tabulated enthalpies (of metal halides, carbonyls and RuO₄), all four methods put the way from the gaseous precursor to the film too far uphill, by a mean 1.6 to 1.9 eV a molecule (47% to 57% of the mean size). Their spread doesn't show this error, and how it's shared among the steps is unknown.", "That check is of clean faces. Among spectators only two values were checked, water's binding among O on Ru and CO's barrier to burning among O on Rh (with 0.44 of a layer, against the measured 0.5), and the mean absolute error was 0.18 eV (20% of the mean size) in rev-vdW-DF2, 0.33 (37%) in r²SCAN+rVV10, 0.18 (21%) in optB88-vdW and 0.27 (30%) in RPBE. These are too few for a pass.", "A lower arrangement may exist. A fragment that is no step's reactant has seldom had such a start.", "Of 161 random states and tops on covered faces, a search twice as long from another seed found one lower by over 0.1 eV for 29 (18%), by 1.12 eV at most, and only a higher one for 25. It found one for 1 of the 2 that had none.", "In 14 random cases with no spin in the narrower cells, VASP's r²SCAN+rVV10 gave the saddles' heights over their two ends within 0.008 eV of this program's on average (1.0% of their mean size), and 0.04 eV at worst."], "search": "The learned potential PET-MAD relaxed 56 starts, and then 32 changes to the lowest. The starts brought the free molecule down onto the layer or into a hole in it, or took its poses from the clean face, so a lower form may lie behind a barrier. Another learned potential relaxed the lowest again. DFT relaxed 5 of the proposed structures.", "reaction": "Al(CH3)2Cl(g) → Al(CH3)2Cl*", "its_energy_eV": {"covered": {"rev-vdW-DF2": -1.59, "r²SCAN+rVV10": -1.81, "optB88-vdW": -1.64, "RPBE": -0.04, "range": "1.77 eV, 139% of their mean size (0.22 eV without RPBE)", "signs": "agree"}, "clean": {"rev-vdW-DF2": -1.77, "r²SCAN+rVV10": -1.95, "optB88-vdW": -1.79, "RPBE": -0.88}}, "rise_from_the_clean_face_eV": {"rev-vdW-DF2": 0.18, "r²SCAN+rVV10": 0.14, "optB88-vdW": 0.15, "RPBE": 0.85, "range": "0.71 eV, 215% of their mean size (0.04 eV without RPBE)", "signs": "agree"}, "entrance": "PET-MAD pressed the molecule through the layer onto the slab and lifted it off in several ways, and DFT relaxed only the highest point of the lowest one or two, with the height of its centre held and springs that keep its bonds from stretching far, which can raise it. A point whose layer then moved by over 0.8 Å is passed over, so the easiest way in may be lower. It lay 5.0 Å from the slab, and at -0.24 eV against the free molecule in rev-vdW-DF2. So no clear barrier over the gas was seen, but the potential may hide one further in. The layer moved by up to 0.5 Å in that relaxation, so a point further in may lie higher.", "in_rev-vdW-DF2": {"bonded": "Al to 4 Al and 1 Ru; C to 1 Al; Cl to 1 Al", "bonded_on_the_clean_face": "Al to 4 Al and 1 Ru; C to 1 Al; Cl to 1 Al", "bonds_to_the_slab_Å": {"Al1–Al(s)": [2.57, 2.86, 2.89, 3.03], "Al1–Ru(s)": [2.59], "C6–Al(s)": [2.21], "Cl10–Al(s)": [2.4]}, "own_bonds_Å": {"Al1–C2": 1.99, "Al1–C6": 2.19, "Al1–Cl10": 2.38}, "bader_charge_e": -0.37, "bader_charges_e": {"Al1": 2.05, "C2": -0.69, "C6": -0.86, "Cl10": -0.88}, "work_function_eV": {"the_layer_alone": 3.53, "with_it": 3.68}, "to_the_nearest_spectators_Å": ["H9–H(l) 2.66", "Cl10–H(l) 2.75", "Al1–H(l) 2.79"], "structure_Å": "Al1 0.00 0.00 1.52; C2 -1.08 -0.62 3.06; H3 -1.55 -1.61 2.94; H4 -1.87 0.10 3.32; H5 -0.41 -0.69 3.93; C6 -0.12 2.11 2.08; H7 0.37 3.08 1.90; H8 0.39 1.75 2.99; H9 -1.17 2.31 2.34; Cl10 2.25 -0.15 2.28; Ru(s) 0.06 -0.34 -1.05; Al(s) 0.10 -2.65 0.04; Al(s) 0.03 1.98 -0.12; Al(s) 2.32 -0.34 -0.12; Al(s) -2.22 -0.34 -0.30; H(l) -3.45 3.66 2.04; H(l) 4.86 0.62 2.64; H(l) 0.63 -2.46 2.67"}, "notes": ["Some of the clean face's values are from a cell of another width."], "run_times": ["a search for a fragment's layers with the learned potential PET-MAD (270 atoms): 7,916 s on 16 vCPUs (AMD EPYC).", "anneals by molecular dynamics, and relaxations with a learned potential, and not DFT (174 atoms): 69 s on one shared H100.", "relaxations with a learned potential, and not DFT, 2 runs (174 to 184 atoms): 2 s each on one shared H100.", "rev-vdW-DF2 relaxation of a slab in our DFT code, 9 runs (174 to 184 atoms): 145 to 932 s each on 16 vCPUs (AMD EPYC, Intel Xeon).", "rev-vdW-DF2 single point on a slab in our DFT code, with a search for lower electronic states, 5 runs (174 to 184 atoms): 55 to 382 s each on 16 vCPUs (AMD EPYC, Intel Xeon).", "a search for a fragment's poses with the learned potential PET-MAD (136 atoms): 870 s on 16 vCPUs (AMD EPYC).", "a search for a fragment's poses among spectators with the learned potential PET-MAD (184 atoms): 2,959 s on 16 vCPUs (Intel Xeon).", "r²SCAN+rVV10 single point on a slab in our DFT code, with a search for lower electronic states, 4 runs (174 to 184 atoms): 242 to 305 s each on 16 vCPUs (AMD EPYC).", "optB88-vdW single point on a slab in our DFT code, with a search for lower electronic states, 4 runs (174 to 184 atoms): 110 to 224 s each on 16 vCPUs (AMD EPYC, Intel Xeon).", "RPBE single point on a slab in our DFT code, with a search for lower electronic states, 4 runs (174 to 184 atoms): 58 to 122 s each on 16 vCPUs (AMD EPYC, Intel Xeon).", "rev-vdW-DF2 force constants of an adsorbate by finite differences in our DFT code, 2 runs (184 atoms): 738 to 981 s each on 16 vCPUs (AMD EPYC, Intel Xeon).", "rev-vdW-DF2 relaxation with a molecule's height held in our DFT code, with the learned potential PET-MAD choosing the steps, 2 runs (184 atoms): 534 to 688 s each on 16 vCPUs (Intel Xeon).", "a run of our DFT code that needed more memory (184 atoms): 259 s on 16 vCPUs (AMD EPYC).", "rev-vdW-DF2 single point on a slab in our DFT code, with a search for lower electronic states (184 atoms): 521 s on 32 vCPUs (Intel Xeon)."]}